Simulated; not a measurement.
{"formula": "Na3BP2", "space_group": "P2_1/c", "property": "point defect", "of": {"defect": "Mg on Na's site", "site": ["Na", "4e", 0.2628, 0.7144, 0.1823]}, "method": {"name": "HSE06 supercell at one k-point, with the atoms held where r²SCAN left them after a search in PBEsol, and corrected for its size", "program": "VASP 6.6.1, with our DFT code for the band gap and the permittivities, and pydefect 0.10.1 for the correction"}, "notes": ["Only the nearest neighbours are listed, so longer bonds may be left out.", "The remaining notes are on the crystal's structure and ground state.", "The gap in r²SCAN is typically 20 to 30% too narrow, by our tests."], "caution": "Some of these results are doubtful; see the notes after them.", "structure": {"cell": {"a": 6.97, "b": 9.227, "c": 9.112, "beta": 110.91}, "sites": [["Na", "4e", 0.2226, 0.0258, 0.3898], ["Na", "4e", 0.2417, 0.0676, 0.9761], ["Na", "4e", 0.2628, 0.7144, 0.1823], ["B", "4e", 0.226, 0.1715, 0.6821], ["P", "4e", 0.002, 0.7241, 0.3644], ["P", "4e", 0.4475, 0.0605, 0.732]], "relaxed_in": "r²SCAN", "starting_structure": "a measured one from the Crystallography Open Database"}, "values": {"host_band_gap_eV": 2.61, "stable_charges": [1, 0], "further_charges_may_be_stable": true, "transition_levels": [{"charges": "+1/0", "above_valence_band_eV": null, "below_conduction_band_eV": null}]}, "ground_state": {"method": "r²SCAN", "program": "our DFT code", "energy_above_hull_meV_per_atom": 6, "magnetic_order": "none"}, "notes_on_the_results": {"notes": ["Charges from +1 to −3 were calculated, in a supercell of 72 atoms whose images lie 11.6 Å apart. There, at one mean-value k-point, away from Γ, VASP relaxed 22 defect structures with PBEsol, and then, with r²SCAN, the best at each charge that the defect held. A relaxation stops, often at its first step in the second functional, once it is predicted to gain under 4 meV more in the first or 8 meV in the second, and that gain is counted. One that runs out of steps may have up to 50 meV left. The size correction (after Kumagai and Oba) uses a static permittivity of 7.0 to 12.3 by axis. Of three sites it is on the one that is lowest at a charge of +1, by 0.35 and 0.50 eV in PBEsol. Its other charges were started only there, and on another site its levels may differ.", "VASP then ran HSE06 on four of the defect's structures and on the perfect cell, with the atoms held. Those are the states that were stable in r²SCAN or might become so, and the hybrid hasn't tested any other charge. The valence-band top is the perfect cell's highest level, moved by r²SCAN's step from its k-point to the true top, and the gap of 2.6 eV is HSE06's by our DFT code.", "As the Fermi level rises through the gap, the defect's charge goes from +1 to 0. (+1/0) isn't settled: at a charge of 0, the study in r²SCAN, with self-interaction taken out, traps its electron, and the hybrid binds it less than that study does, and by under 0.6 eV if at all, on a structure from that study. It isn't known whether the defect can turn negative.", "Counting from the valence-band top, the study from r²SCAN's energies, in the same gap, has (+1/0) at 1.76 eV. That study's energy at a charge of 0 isn't plain r²SCAN's, whose self-interaction tends to spread a carrier. The trapped electron's energy is taken from its orbital, as calculated in the same structure without that carrier. Not all of that study's levels are settled.", "At a charge of +1, it has 4 P at 2.60 to 2.64 Å and 1 Na at 3.49 Å, where Na had 4 P at 2.81 to 2.87 Å and 1 Na at 3.40 Å.", "With self-interaction taken out, the study in r²SCAN traps an electron 0.85 eV from the conduction-band bottom, at a charge of 0. Methods can differ by half an eV or more on such a carrier, even on one structure.", "These further numbers aren't settled. A state at a charge of 0 isn't counted, since a carrier is bound less than in r²SCAN with its self-interaction taken out. If it is counted, then by HSE06's own states, at +1, 0 and −1, (+1/0) lies 0.35 eV below the conduction-band bottom.", "No starting structure put a second electron into the first one's distortion, so a state with two may lie lower than any here, which would deepen its level or add one.", "HSE06 often makes so wide a gap too narrow, by a few tenths of an eV or, in the widest, by over 2 eV, so levels may lie further from one edge or both than is given, and one just inside the true gap may be missed.", "The remaining notes are on the crystal's structure and ground state.", "An estimate puts this formula's other structure higher. It rests on a stored DFT result in our DFT code's r²SCAN+rVV10, shifted by a fit to the scale of our DFT code's r²SCAN. Only the shift depends on a structure that a learned potential relaxed."], "on_the_method": {"known_error": "Twenty donors' levels were 0.13 eV from measured ones on average, but the eight deeper than 0.1 eV were 0.3 off and the worst 1.2."}}, "run_times": {"this_property": ["Our DFT code, r²SCAN single point (24 atoms, 20 k-points): 23 s on 4 vCPUs (AMD EPYC 7R43).", "Our DFT code, HSE06 single point with band energies (24 atoms, 20 k-points, bands at 4 k-points): 3.0 min on 32 vCPUs (Intel Xeon).", "Our DFT code, r²SCAN single point with band energies (24 atoms, 40 k-points, bands at 4 k-points): 9 s on 16 vCPUs (AMD EPYC).", "Our DFT code, r²SCAN DFPT Γ-point phonons, permittivity and Born charges with their ground state (24 atoms, 24 k-points, further k-points of its own for the field's response): 60 s on 16 vCPUs (AMD EPYC).", "pydefect, finite-size charge corrections, 31 runs: 2 to 3 s each on 4 vCPUs (AMD EPYC), summing to 67 s.", "Its runs, timed or not, include those on the perfect crystal, and the semilocal search for the defect's structures."]}}